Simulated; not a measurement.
{"title": "HF splitting its H–F bond, from starts over Ga and AsH, on bare GaAs(110) (after 1 HF)", "sort": "an anion's further protonation", "process": "chemical etching, by neutral molecules or atoms in a vacuum, with no ions, light or solvent", "equation": "*AsH + HF(g) → F (on 1 Ga) + *AsH–H", "notation": "A star marks an atom that is bound to the rest of the solid, a dot a dangling bond, and (g) one molecule or atom in the gas. A cation is written with every halogen that touches it, shared ones included, and without its other anions, so that isn't its valence.", "surface": "bare GaAs(110). The surface had already been through *Ga + *As + HF(g) → *Ga–F + *As–H. Each earlier step gave the lowest such product that a search found, whatever its barrier.", "molecules": ["HF, hydrogen fluoride"], "series": [{"series": "A molecule parts over two of the surface's atoms (the etchant: HF; the proton's relay: none; the earlier steps: 1 × HF on one anion; the atoms to which its halves are drawn: a cation and AsH)", "what_changes": "the surface and its site", "here": "bare GaAs(110); Ga and AsH"}, {"series": "A molecule parts over two of the surface's atoms (the etchant: HX; the proton's relay: none; the surface: bare GaAs(110); the earlier steps: 1 × HX on one As; the atoms to which its halves are drawn: Ga and AsH)", "what_changes": "the halogen X", "here": "F"}], "method": {"slab": "The slab was cut from the bulk crystal, with 5 atomic layers and a bare, relaxed back. The lowest 2 are held. For this record DFT relaxed all but the 24 held atoms of the slab's 62 (Ga₃₀As₃₀HF), in a periodic cell of 11.98 by 11.30 Å at 90° (1.35 nm²) that is 25 Å high. The cell's sides and the held atoms' places were set beforehand, with our DFT code, another plane-wave PAW code.", "dft": "Plane-wave PAW DFT in VASP 6.6.1, with a cutoff of 500 eV, a 2×2 mesh of k-points shifted from Γ by 0.5 and 0.5 of a step, Gaussian smearing of 0.01 eV and a dipole correction. Each gas is one molecule in a box, at the same cutoff. The PAW datasets are VASP's As_GW, As_d, F_GW_new, Ga_d and H_GW, whose projectors are applied in real space on slabs. Of an element's two, the one with the d shell as valence is for its atoms in the bonds that the search named, those that leave, those bound to N, O or F before the step, and a gas's. Structures were converged on r²SCAN+rVV10's own forces, to 0.045 eV/Å unless a doubt says otherwise, by our optimiser, in which a learned potential only chooses the next point. A few later relaxations took BFGS steps instead. Each energy is then a single point from a fresh start, with its total moment held at a whole number. Where a closed shell on a slab had orbitals that polarise easily, or a narrow gap, a start with opposed moments was tried too, and a triplet if that won, if the gap was narrow or, in r²SCAN+rVV10, if one atom had filled and empty levels close together. A molecule with a small gap was tried at other total moments. Other methods began from r²SCAN+rVV10's moments, and on a slab kept an open shell's total. The lowest state is given, and that search can miss a lower one. The values in HSE06-D3(BJ), rev-vdW-DF2 and RPBE are such single points on r²SCAN+rVV10's structures, and not those methods' own minima or saddles. RPBE has no dispersion term, so can put a state that dispersion binds, as it does a large adsorbed molecule, far too high. Short launches in RPBE start each run, seed its spins, and print the charges of r²SCAN+rVV10's orbitals, which they then hold still. Their energies and forces, of which VASP can warn, aren't used. HSE06's exact exchange is on VASP's coarser grid (PRECFOCK = Fast), which by an estimate puts about 1% of such cases off by 0.02 to 0.05 eV, or over 10% of a small value.", "search": "Paths were searched with the potential PET-MAD (PET-MAD-S 1.6, learned from r²SCAN without spin), with D3(BJ) added. From 5 choices of reacting atoms it relaxed 102 poses with the bonds half made, tried to climb from 10 of them to saddles, and drove the bonds from 10 other starts, and found 10 paths, repeats included. The choices were of these sorts: over two bonded atoms; over two atoms that aren't bonded. 5 of the lowest paths were then tried in DFT. The record gives one that runs downhill from the gas if there is one, and otherwise the lowest, preferring those without side reactions. Each saddle has a negative curvature in DFT, and was followed down on both sides. A lower path, or another reaction altogether, may exist. Any barrier between the gas and the path's start wasn't searched for in DFT. Beside those counts, a second search from 29 new starts, with another learned potential, offered DFT two further paths.", "zero_point_terms": "They are harmonic, from the vibrations of 9 atoms at and around the reacting bonds, with all the others held. DFT's are from central differences of 0.03 Å, which soften the turning of an X–H, so that a free H₂'s or HF's reads up to about 200i cm⁻¹. "}, "known_errors": ["This sort of step hasn't been checked against measurements. Where 17 saddles from the same search were set against experiments, mostly for small molecules on silicon and metals, r²SCAN+rVV10's energy from the gas was off by 0.38 eV on average (70% of their mean size), and too low in 16. These checks, and any counts of repeated searches, are from calculations in our DFT code, another code. The quickest 26 of 28 steps that were searched afresh in both codes had the same sort of outcome, though in one a search found only a part of the path. Their r²SCAN+rVV10 barriers and other energies differed by a mean 0.018 eV (under 2%), and by at most 0.05 eV but for two reaction energies (0.13 and 0.28 eV), whose searches probably found different products. The other 2 weren't compared.", "In a random 44 steps with a whole barrier, a harder search from another seed moved that by a mean 0.04 eV (3%), and lowered no highest saddle by over 0.05 eV, but in two it found only a barrier 0.3 or 0.5 eV (5 or 48%) higher. Of eight with a partial or stray path, it lowered one by 1.05 eV (75% of those barriers' mean). Of 11 with no barrier, it gave a saddle in one. ", "Energies are electronic ones, extrapolated to no smearing, with no zero-point, thermal or entropy terms and no spin–orbit coupling. They hold for this slab and coverage, and the slab's size wasn't varied for this case.", "A surface that earlier steps prepared may not be in its lowest form. "], "reacting_bonds": {"mechanism_searched": "The molecule's F is drawn towards Ga, but may end elsewhere. Its H goes to AsH.", "site_and_mechanism": "over two bonded atoms", "bonds_to_form": ["As55–H64"], "bonds_to_break": ["F63–H64"], "pairs_that_the_search_drew_together": ["Ga51–F63"], "bonds_free_to_break_or_stay": ["Ga51–As55"]}, "outcome": "One saddle was found on the path.", "values": [{"quantity": "barrier", "definition": "The energy of the saddle less that of the path's start.", "eV": {"r²SCAN+rVV10": 1.31, "HSE06-D3(BJ)": 1.38, "rev-vdW-DF2": 1.23, "RPBE": 1.14}, "agreement": "The slab's 3 methods with dispersion span 0.15 eV, or 11% of r²SCAN+rVV10's value.", "zero_point_term_to_add_eV": {"r²SCAN+rVV10": -0.1}}, {"quantity": "saddle's energy from the gas", "definition": "The energy of the saddle less that of the reactants apart. It's negative where the saddle lies below the gas's level.", "eV": {"r²SCAN+rVV10": 0.34, "HSE06-D3(BJ)": 0.54, "rev-vdW-DF2": 0.39, "RPBE": 0.71}, "agreement": "The slab's 3 methods with dispersion agree on the sign, and span 0.20 eV, or 59% of r²SCAN+rVV10's value. RPBE, without dispersion, has the same sign as r²SCAN+rVV10.", "zero_point_term_to_add_eV": {"r²SCAN+rVV10": -0.07}}, {"quantity": "reverse barrier", "definition": "The energy of the saddle less that of the path's end.", "eV": {"r²SCAN+rVV10": 0.41, "HSE06-D3(BJ)": 0.47, "rev-vdW-DF2": 0.41, "RPBE": 0.47}, "agreement": "The slab's 3 methods with dispersion span 0.06 eV, or 15% of r²SCAN+rVV10's value.", "zero_point_term_to_add_eV": {"r²SCAN+rVV10": -0.06}}, {"quantity": "adsorption energy", "definition": "The energy of the path's start less that of the reactants apart. It's negative where the gas binds, before it reacts. Only places near the reacting sites were searched.", "eV": {"r²SCAN+rVV10": -0.97, "HSE06-D3(BJ)": -0.84, "rev-vdW-DF2": -0.84, "RPBE": -0.43}, "agreement": "The slab's 3 methods with dispersion agree on the sign, and span 0.13 eV, or 13% of r²SCAN+rVV10's value. RPBE, without dispersion, has the same sign as r²SCAN+rVV10.", "zero_point_term_to_add_eV": {"r²SCAN+rVV10": 0.03}}, {"quantity": "reaction energy", "definition": "The energy of the path's end less that of the reactants apart. It's negative where the step releases energy. The product is the minimum in which this path ends, and may not be the lowest.", "eV": {"r²SCAN+rVV10": -0.07, "HSE06-D3(BJ)": 0.07, "rev-vdW-DF2": -0.02, "RPBE": 0.25}, "agreement": "The slab's 3 methods with dispersion disagree on the sign, and span 0.14 eV. RPBE, without dispersion, has the opposite sign to r²SCAN+rVV10.", "zero_point_term_to_add_eV": {"r²SCAN+rVV10": -0.01}}, {"quantity": "reaction energy to the lowest product found", "definition": "The energy of the same bond's splitting, to the lowest product found, which a later test on this surface had reached, and DFT relaxed again here. No path to that product was calculated. This case's series take this value. Its route or site: over two bonded atoms. In it Ga51 is bonded to F63, As57, As45 and As55; As55 is bonded to H64, H62, Ga51 and Ga49; F63 is bonded to Ga51 and Ga40; H64 is bonded to As55. The lowest product also has Ga40–F61 formed, and Ga40–As55 parted, which its energy includes.", "eV": {"r²SCAN+rVV10": -0.6, "HSE06-D3(BJ)": -0.2, "rev-vdW-DF2": -0.37, "RPBE": 0.18}, "agreement": "The slab's 3 methods with dispersion agree on the sign, and span 0.40 eV, or 67% of r²SCAN+rVV10's value. RPBE, without dispersion, has the opposite sign to r²SCAN+rVV10."}], "rate_constants": {"about": "log₁₀ of rates in s⁻¹ over one saddle at one site, by harmonic transition-state theory. Each takes its method's energies, and r²SCAN+rVV10's quantum vibrations of the atoms that the zero-point terms cover, with those under 50 cm⁻¹ raised to that. The spread is that of the methods with dispersion. It isn't the whole error, since tunnelling, other paths, anharmonic motion and the other atoms' entropy are left out. None is given where a barrier is too low for the theory, or from a molecule that the method binds by under 3kT. They haven't been checked against measurements, and aren't rates of growth or etching.", "tables": [{"of": "From the gas over the saddle. It's for a free site and an ideal gas at 1 Torr, and holds while adsorbed molecules mostly desorb again. None is given where they would mostly fill the site.", "rates": [{"celsius": 250, "log10_per_second": {"r²SCAN+rVV10": 0.5, "HSE06-D3(BJ)": -1.4, "rev-vdW-DF2": 0.0, "RPBE": -3.1}, "spread_in_decades": 1.9}, {"celsius": 600, "log10_per_second": {"r²SCAN+rVV10": 1.6, "HSE06-D3(BJ)": 0.4, "rev-vdW-DF2": 1.3, "RPBE": -0.6}, "spread_in_decades": 1.2}]}, {"of": "From the path's start over the saddle. The molecule can desorb instead, so this doesn't rank gases by how readily they react.", "rates": [{"celsius": 25, "log10_per_second": {"r²SCAN+rVV10": -7.6, "HSE06-D3(BJ)": -8.7, "rev-vdW-DF2": -6.2, "RPBE": -4.6}, "spread_in_decades": 2.5}, {"celsius": 250, "log10_per_second": {"r²SCAN+rVV10": 1.4, "HSE06-D3(BJ)": 0.8, "rev-vdW-DF2": 2.2, "RPBE": 3.1}, "spread_in_decades": 1.4}, {"celsius": 600, "log10_per_second": {"r²SCAN+rVV10": 6.3, "HSE06-D3(BJ)": 5.9, "rev-vdW-DF2": 6.8, "RPBE": 7.3}, "spread_in_decades": 0.9}]}, {"of": "Backwards from the path's end over the saddle.", "rates": [{"celsius": 25, "log10_per_second": {"r²SCAN+rVV10": 6.2, "HSE06-D3(BJ)": 5.2, "rev-vdW-DF2": 6.2, "RPBE": 5.3}, "spread_in_decades": 1.0}, {"celsius": 250, "log10_per_second": {"r²SCAN+rVV10": 8.8, "HSE06-D3(BJ)": 8.2, "rev-vdW-DF2": 8.8, "RPBE": 8.3}, "spread_in_decades": 0.6}, {"celsius": 600, "log10_per_second": {"r²SCAN+rVV10": 10.2, "HSE06-D3(BJ)": 9.8, "rev-vdW-DF2": 10.2, "RPBE": 9.9}, "spread_in_decades": 0.4}]}]}, "states": {"about": "All of these are r²SCAN+rVV10's, unless a key names another method. An atom's number is its place in the cell, and a bonded neighbour is any atom within about 1.3 times the sum of the covalent radii, which at a saddle can be a mere contact. Energies count from the surface before the step, with any arriving gas far away. An imaginary wavenumber is from DFT's curvature along a direction that the optimiser's model gave, so its size is roughly a lower limit. Stiff vibrations are the harmonic ones above 1300 cm⁻¹, of the atoms around the reacting bonds alone. A slab's gap and edges are those of the whole thin slab at its k-points, surface states and underside included, so they aren't the material's own. Those points omit Γ, so they can overstate even the slab's gap, and serve only to compare states. Where a molecule has no bound empty level, its LUMO is a state of its box. The dipole is the whole cell's, and is positive where its positive end is on top. Bader's charges are from VASP's smooth valence density, in basins that critic2 found, and in tests lay up to 0.23 e from those of our DFT code (about 6% of Si's, and 10% of H's). ", "in_order": [{"state": "the surface before the step", "is": "a minimum", "lengths_Å": {"Ga51–As55": 2.43}, "stiff_vibrations_per_cm": [2185], "bonded_neighbours_Å": {"Ga51": "As57 2.38, As45 2.39, As55 2.43", "As55": "H62 1.51, Ga51 2.43, Ga40 2.47, Ga49 2.53"}, "bader_charges_e": {"Ga51": 0.67, "As55": -0.28}, "gap_eV": {"r²SCAN+rVV10": 1.71, "HSE06-D3(BJ)": 2.06}, "band_edges_from_the_vacuum_eV": {"r²SCAN+rVV10": {"highest_filled": -5.75, "lowest_empty": -4.04}, "HSE06-D3(BJ)": {"highest_filled": -5.92, "lowest_empty": -3.86}}, "dipole_e_Å": -0.16}, {"state": "the arriving gas", "is": "a molecule of HF", "lengths_Å": {"F63–H64": 0.92}, "stiff_vibrations_per_cm": [4055], "bonded_neighbours_Å": {"F63": "H64 0.92", "H64": "F63 0.92"}, "bader_charges_e": {"F63": -0.77, "H64": 0.77}, "homo_lumo_gap_eV": {"r²SCAN+rVV10": 9.72, "HSE06-D3(BJ)": 10.73}}, {"state": "the path's start", "is": "a minimum", "energy_eV": -0.97, "lengths_Å": {"As55–H64": 2.9, "F63–H64": 1.09, "Ga51–F63": 2.05, "Ga51–As55": 2.45}, "stiff_vibrations_per_cm": [1461, 2188], "bonded_neighbours_Å": {"Ga51": "F63 2.05, As45 2.42, As57 2.43, As55 2.45", "As55": "H62 1.51, Ga40 2.40, Ga51 2.45, Ga49 2.46", "F63": "H64 1.09, Ga51 2.05", "H64": "F63 1.09, F61 1.23"}, "bader_charges_e": {"Ga51": 0.91, "As55": -0.3, "F63": -0.78, "H64": 0.75, "sum over the atoms from the gas": -0.03}, "gap_eV": {"r²SCAN+rVV10": 1.73, "HSE06-D3(BJ)": 2.08}, "dipole_e_Å": -0.05, "other_bonds_since_the_reactants": "F61–H64 formed"}, {"state": "the saddle", "is": "a saddle", "energy_eV": 0.34, "lengths_Å": {"As55–H64": 1.7, "F63–H64": 1.31, "Ga51–F63": 1.91, "Ga51–As55": 2.92}, "angles_deg": {"F63–H64–As55": 165, "Ga51–As55–H64": 44}, "imaginary_wavenumber_per_cm": 621, "stiff_vibrations_per_cm": [2197], "bonded_neighbours_Å": {"Ga51": "F63 1.91, As57 2.35, As45 2.39, As55 2.92", "As55": "H62 1.51, H64 1.70, Ga49 2.49, Ga40 2.51, Ga51 2.92", "F63": "Ga51 1.91", "H64": "As55 1.70"}, "bader_charges_e": {"Ga51": 0.95, "As55": -0.23, "F63": -0.7, "H64": 0.27, "sum over the atoms from the gas": -0.43}, "gap_eV": {"r²SCAN+rVV10": 1.72, "HSE06-D3(BJ)": 2.08}, "dipole_e_Å": -0.29}, {"state": "the path's end", "is": "a minimum", "energy_eV": -0.07, "lengths_Å": {"As55–H64": 1.52, "F63–H64": 2.65, "Ga51–F63": 1.77, "Ga51–As55": 3.51}, "stiff_vibrations_per_cm": [2107, 2210], "bonded_neighbours_Å": {"Ga51": "F63 1.77, As57 2.36, As45 2.39", "As55": "H62 1.51, H64 1.52, Ga40 2.48, Ga49 2.53", "F63": "Ga51 1.77", "H64": "As55 1.52"}, "bader_charges_e": {"Ga51": 1.04, "As55": 0.19, "F63": -0.72, "H64": -0.23, "sum over the atoms from the gas": -0.96}, "gap_eV": {"r²SCAN+rVV10": 1.72, "HSE06-D3(BJ)": 2.08}, "dipole_e_Å": -0.35}]}, "structures": {"about": "Positions in Å of the reacting groups and the atoms that hold them, with the vacuum along +z. The minima and saddles are r²SCAN+rVV10's. The slab is periodic in its plane, so two bonded atoms may be printed a cell apart.", "the path's start": "Ga40 5.99 2.98 12.07; As45 7.98 -1.44 12.23; Ga49 3.95 0.13 14.09; Ga51 8.02 0.17 14.05; As55 5.98 1.51 13.96; As57 9.96 1.54 14.56; F61 4.81 -0.89 15.52; H62 6.01 2.38 15.20; F63 7.13 -0.90 15.55; H64 6.04 -0.92 15.54", "the saddle": "Ga40 6.01 2.82 12.19; As45 7.97 -1.46 12.17; Ga49 3.68 0.08 14.21; Ga51 8.43 0.06 13.95; As55 5.82 1.36 14.22; As57 10.04 1.68 14.50; F61 3.86 -1.04 15.60; H62 5.79 2.40 15.31; F63 7.59 -0.67 15.50; H64 6.68 0.18 15.07", "the path's end": "Ga40 5.99 2.90 12.17; As45 7.97 -1.45 12.18; Ga49 3.69 -0.03 14.23; Ga51 8.65 -0.24 14.12; As55 5.64 1.56 14.22; As57 10.03 1.64 14.51; F61 3.89 -1.11 15.63; H62 5.40 2.62 15.27; F63 8.16 -1.15 15.56; H64 6.97 1.10 14.80"}, "run_times": ["search for the lowest product with the learned potential PET-MAD and D3(BJ), 2 runs (62 to 64 atoms): 140 to 171 s each on 16 vCPUs (AMD EPYC).", "r²SCAN+rVV10 relaxation in VASP, with the learned potential PET-MAD choosing the steps, 9 runs (60 to 64 atoms): 603 to 1,429 s each on 32 vCPUs (AMD EPYC, Intel Xeon).", "r²SCAN+rVV10 single point in VASP, after a rough start in RPBE, 13 runs (60 to 64 atoms): 361 to 947 s each on 32 vCPUs (AMD EPYC, Intel Xeon).", "r²SCAN+rVV10 relaxation of a molecule in VASP, with the learned potential PET-MAD choosing the steps (2 atoms): 112 s on 8 vCPUs (AMD EPYC).", "r²SCAN+rVV10 single point of a molecule in VASP, after a rough start in RPBE (2 atoms): 94 s on 8 vCPUs (AMD EPYC).", "relaxations with the learned potential PET-MAD and D3(BJ) (62 atoms): 95 s on 8 vCPUs (AMD EPYC).", "search for the step's paths with the learned potential PET-MAD and D3(BJ) (64 atoms): 662 s on 16 vCPUs (Intel Xeon).", "starts for a second search with the learned potential PET-MAD and D3(BJ) (64 atoms): 130 s on 8 vCPUs (AMD EPYC).", "searches for saddles and their ends with a learned potential, and not DFT (64 atoms): 53 s on one shared H100.", "single points on a second search's paths with the learned potential PET-MAD and D3(BJ) (64 atoms): 83 s on 4 vCPUs (AMD EPYC).", "r²SCAN+rVV10 search for saddles and their ends in VASP, with the learned potential PET-MAD choosing the steps (64 atoms): 14,079 s on 32 vCPUs (AMD EPYC).", "r²SCAN+rVV10 relaxation in VASP, by BFGS steps (64 atoms): 3,160 s on 32 vCPUs (AMD EPYC).", "rev-vdW-DF2 single point in VASP, after a rough start in RPBE, 5 runs (62 to 64 atoms): 286 to 496 s each on 32 vCPUs (AMD EPYC, Intel Xeon).", "RPBE single point in VASP, after a rough start in RPBE, 5 runs (62 to 64 atoms): 183 to 309 s each on 32 vCPUs (AMD EPYC).", "HSE06-D3(BJ) single point in VASP, after a rough start in RPBE, 5 runs (62 to 64 atoms): 1,998 to 3,899 s each on 32 vCPUs (AMD EPYC, Intel Xeon).", "rev-vdW-DF2 single point of a molecule in VASP, after a rough start in RPBE (2 atoms): 34 s on 8 vCPUs (AMD EPYC).", "RPBE single point of a molecule in VASP, after a rough start in RPBE (2 atoms): 20 s on 8 vCPUs (AMD EPYC).", "HSE06-D3(BJ) single point of a molecule in VASP, after a rough start in RPBE (2 atoms): 30 s on 8 vCPUs (AMD EPYC).", "r²SCAN+rVV10 force constants by finite differences in VASP, 4 runs (62 to 64 atoms): 5,474 to 10,971 s each on 32 vCPUs (AMD EPYC).", "r²SCAN+rVV10 force constants by finite differences in VASP (2 atoms): 263 s on 8 vCPUs (AMD EPYC)."]}